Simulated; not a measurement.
{"formula": "CsTiSbO4", "space_group": "P2_1/m", "property": "Mössbauer parameters", "of": {"nucleus": "121Sb"}, "method": {"name": "r²SCAN+rVV10", "program": "dft", "known_error": "In our tests its isomer shifts missed 16 measured ones by 0.5 mm/s on average, and its quadrupole couplings missed 83 measured ones of various elements, three of them Sb's, by 10% in the median."}, "notes": ["The parameters are for atoms at rest. Velocities are for the γ ray of 37.13 keV. The coupling is eQVzz, for the ground level's tabulated quadrupole moment Q of −543 mb (Stone, IAEA, INDC(NDS)-0833, 2021).", "The isomer shift is against InSb, from the density at the nucleus by a straight line that is fitted to the measured shifts of 16 sites. In our tests that line put InSb itself at +0.47 mm/s, and not at zero. How well it ranks similar crystals hasn't been tested.", "Spin–orbit coupling is left out, which can move the gradients at and beside Sb. In our tests it moved some heavy elements' by next to nothing, and Bi's in Bi₂Se₃ by over half.", "The remaining notes are on the crystal's structure and ground state.", "In a wide-gap oxide of Ti, V, Nb, Ta, Mo or W, the gap in r²SCAN+rVV10 is typically 0 to 15% below the measured edge of absorption, by our tests."], "caution": "The crystal's structure or ground state is in some doubt; see the notes after the results.", "values": {"sites": {"Sb": {"isomer_shift_mm_per_s": -2.03, "quadrupole_coupling_mm_per_s": 14.41, "Vzz_1e21_V_per_m2": -32.9, "asymmetry": 0.1, "Vzz_axis": "at 51° to its shortest bond (to O)"}}}, "structure": {"cell": {"a": 6.815, "b": 6.085, "c": 7.806, "beta": 123.03}, "sites": [["Cs", "2e", 0.3278, 0.25, 0.5087], ["Ti", "2e", 0.6924, 0.25, 0.2612], ["Sb", "2e", 0.0744, 0.25, 0.8613], ["O", "2e", 0.3799, 0.25, 0.1478], ["O", "2e", 0.8, 0.25, 0.5257], ["O", "4f", 0.2031, 0.0026, 0.7917]], "relaxed_in": "r²SCAN+rVV10", "starting_structure": "a calculated one from the Alexandria database"}, "ground_state": {"method": "r²SCAN+rVV10", "program": "dft", "energy_above_hull_meV_per_atom": 56, "magnetic_order": "none"}, "notes_on_the_results": {"notes": ["By Löwdin's projections, Sb's valence shell holds 1.58 s and 1.93 p electrons, of which the p orbital along the axis of Vzz holds 0.87 electrons, and the two across it 0.53 each on average. These counts move charge from anions to cations, so they compare only between sites with like neighbours, and to about 0.03 electron. In our tests such counts followed large changes of a gradient, but not always those of about 10%. In a few test crystals an s electron was worth about −19 mm/s of shift, and a p electron +1.", "The remaining notes are on the crystal's structure and ground state.", "The crystal's relaxation moved far from the starting structure."]}, "run_times": {"this_property": ["r²SCAN+rVV10 single point with electric field gradients (14 atoms, 150 k-points): 9 s on 16 vCPUs (AMD EPYC).", "r²SCAN+rVV10 single point (14 atoms, 150 k-points): 11 s on 16 vCPUs (AMD EPYC).", "Together these used 5.3 vCPU-minutes."]}}